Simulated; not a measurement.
{"subject": "Diffusion of Ti along the coincidence interface of Mo(110) with bcc Ta(110)", "series": ["Solutes and the host's own atoms diffusing along the coincidence interface of Mo(110) with bcc Ta(110), in which the moving element changes", "Diffusion of Ti along interfaces of Mo (bcc), in which the liner or cap changes"], "method": "Plane-wave PAW r²SCAN, at a cutoff of 450 eV, with no spin–orbit coupling, zero-point energy, tunnelling or entropy. The periodic cell has 87 sites and one defect, 8.2 Å from its images. Its size is fixed, as are the atoms at its second interface, 13.6 Å away through the Mo and 9.3 Å on the other side. The perfect crystal's cell has 128 sites, and meshes that are about as dense. A learned potential proposed the defect's forms and the hops between them, some of several atoms at once, from 4.5 Å into the Mo, where heights are negative, to 1.0 Å beyond the interface. The guest wasn't tried on the sites of the Ta or inside that, where it may lie lower. An optimiser of ours then relaxed on r²SCAN's forces the forms that might be lowest, and the forms and saddles of the lowest routes, aiming at 0.03 eV/Å, on 6 k-points and with a Gaussian smearing of 0.25 eV. Those runs had no spin. Hops in which atoms pass from site to site in a ring round the cell were left out. Each relaxed hop was traced from end to end, in steps that move no atom by more than about 1 Å, so a short one may have no points but its ends and its top. No frequencies were calculated. Each energy is a single point on 38 k-points, with a search for lower electronic states, extrapolated from a smearing of 0.15 eV. There the program solves a few k-points and interpolates to the rest, and the search's trials take a coarser mesh. The other methods are such single points on r²SCAN's deciding structures, on 38 k-points, scaled to their own volume of Mo: PBEsol (330 eV, lengths × 0.9932) and RPBE (330 eV, lengths × 1.008). Lengths, charges and moments are r²SCAN's. A route is a chain of hops that carries Ti on without end, at least partly along the named direction, and its migration barrier is its highest point over that defect's lowest form. A guest and its vacancy or extra atom travel together, within about half the cell's width, so routes on which they part are left out. Each activation energy counts from the lowest state in its own cell, so where the interface binds the mover it can have a higher one than the crystal and still carry more. An activation energy adds the cost of forming that defect from the lowest state of Ti in the same cell, with the host's atoms taken from or given to the perfect crystal.", "known_errors": "In random cases without a gap, a second search, twice as hard and on another potential, changed the easiest direction's value by 0.03 eV on average (2% of the mean value), and by over 0.1 eV in 4 of 32, and the other direction's by 0.02 eV on average (1% of the mean value), and by over 0.1 eV in 3 of 32. In tests, mostly of metals' grain boundaries, a new search in a cell of about twice the area changed the easiest direction's value by 0.15 eV on average (8% of the mean value), and by over 0.1 eV in 7 of 12, and the other direction's by 0.13 eV on average (6% of the mean value), and by over 0.1 eV in 3 of 11. One ordered boundary or interface at 0 K isn't a real one, which is more disordered and has many routes.", "lab_check": "This sort missed its lab check, of activation energies along wires' interfaces. Differences between liners or caps were off by 0.39 eV, or 128% of their measured size. Real liners and caps are often amorphous, and ours are crystals.", "clean_interface": {"method": "r²SCAN", "surface_cells_of_wire_and_partner": [9, 8], "angle_between_their_shortest_lattice_vectors_deg": 19.5, "wire_strain_percent": 0, "partner_principal_strains_percent": [1.1, 1.1], "wire_thickness_A": 13.6, "partner_thickness_A": 9.3, "wire_atoms_in_a_full_layer": 9, "wire_atoms_added_at_the_interface": 1, "wires_outer_layers": [{"atoms": 1, "spacing_from_the_partners_first_layer_A": 0.08}, {"atoms": 9, "spacing_from_the_partners_first_layer_A": 2.32}], "pairs_across_the_interface": {"Mo-Ta": {"shortest_A": 2.66, "within_3.89_A": {"pairs_per_nm2": 64.9, "mean_A": 3.0}}}, "work_of_separation_J_m2": 5.29, "parted_face": "The faces keep the interface's own arrangement or number of atoms, so they aren't both perfect.", "work_of_adhesion_against_a_perfect_face_J_m2": 5.01, "work_of_parting_one_layer_within_the_wire_J_m2": 6.02, "found_by": "learned potentials' searches over translations and the number of the wire's atoms, with the lowest forms relaxed in r²SCAN. The orientation and termination were chosen, and the interface was kept sharp."}, "doubts": ["Some of these results are doubtful; see the notes after them."], "in_the_perfect_crystal": [{"defect": "Ti on a site", "searched": {"PET-MAD": {"starts": 5, "forms": 1}, "r²SCAN": {"forms": 1}}, "forms": [{"form": "A", "Ti": {"neighbours_A": {"Mo": [2.74, 2.74, 2.74, 2.74, 2.74, 2.74, 2.74, 2.74, 3.14, 3.14, 3.14, 3.14, 3.14, 3.14]}, "next_atom_beyond_those_A": 4.46, "Voronoi_volume_A3": 15.8, "from_the_nearest_Mo_site_A": 0.0, "Bader_charge_e": 1.2}, "over_the_lowest_form_eV": {"r²SCAN": 0.0}}], "lowest_form_over_the_lowest_state_of_Ti_here_eV": {"r²SCAN": 0.0, "PBEsol": 0.0, "RPBE": 0.0}}, {"defect": "Ti in place of Mo, with one Mo vacancy", "searched": {"PET-MAD": {"starts": 25, "forms": 8, "paths": 19}, "r²SCAN": {"forms": 7, "paths": 3}}, "forms": [{"form": "A", "Ti": {"neighbours_A": {"Mo": [2.74, 2.74, 2.74, 2.74, 2.74, 2.74, 2.75, 2.75, 3.14, 3.14, 3.14, 3.14, 3.15, 3.15]}, "next_atom_beyond_those_A": 4.46, "Voronoi_volume_A3": 15.8, "from_the_nearest_Mo_site_A": 0.0, "Bader_charge_e": 1.21}, "emptiest_Mo_site_before_it_was_emptied": {"neighbours_A": {"Mo": [2.73, 2.73, 2.73, 2.73, 2.73, 2.73, 2.73, 2.73, 3.15, 3.15, 3.15, 3.15, 3.15, 3.15]}, "next_atom_beyond_those_A": 4.46, "Voronoi_volume_A3": 15.6}, "nearest_atom_to_that_site_now_A": 2.71, "Ti_to_that_A": 6.86, "over_the_lowest_form_eV": {"r²SCAN": 0.0}}, {"form": "B", "Ti": {"neighbours_A": {"Mo": [2.74, 2.74, 2.74, 2.74, 2.74, 2.74, 2.74, 2.74, 3.14, 3.14, 3.14, 3.14, 3.17, 3.17]}, "next_atom_beyond_those_A": 4.46, "Voronoi_volume_A3": 15.8, "from_the_nearest_Mo_site_A": 0.0, "Bader_charge_e": 1.19}, "emptiest_Mo_site_before_it_was_emptied": {"neighbours_A": {"Mo": [2.73, 2.73, 2.73, 2.73, 2.73, 2.73, 2.73, 2.73, 3.15, 3.15, 3.15, 3.15, 3.15, 3.15]}, "next_atom_beyond_those_A": 4.46, "Voronoi_volume_A3": 15.6}, "nearest_atom_to_that_site_now_A": 2.71, "Ti_to_that_A": 6.3, "over_the_lowest_form_eV": {"r²SCAN": 0.02}}, {"form": "C", "Ti": {"neighbours_A": {"Mo": [2.74, 2.74, 2.74, 2.74, 2.74, 2.74, 2.75, 2.75, 3.13, 3.13, 3.13, 3.13, 3.15, 3.15]}, "next_atom_beyond_those_A": 4.45, "Voronoi_volume_A3": 15.8, "from_the_nearest_Mo_site_A": 0.01, "Bader_charge_e": 1.21}, "emptiest_Mo_site_before_it_was_emptied": {"neighbours_A": {"Mo": [2.73, 2.73, 2.73, 2.73, 2.73, 2.73, 2.73, 2.73, 3.15, 3.15, 3.15, 3.15, 3.15, 3.15]}, "next_atom_beyond_those_A": 4.46, "Voronoi_volume_A3": 15.6}, "nearest_atom_to_that_site_now_A": 2.7, "Ti_to_that_A": 4.45, "over_the_lowest_form_eV": {"r²SCAN": 0.05}}, {"form": "D", "Ti": {"neighbours_A": {"Mo": [2.72, 2.72, 2.72, 2.76, 2.76, 2.76, 2.82, 3.09, 3.09, 3.09, 3.18, 3.18, 3.18]}, "next_atom_beyond_those_A": 4.36, "Voronoi_volume_A3": 17.5, "from_the_nearest_Mo_site_A": 0.09, "Bader_charge_e": 1.21}, "emptiest_Mo_site_before_it_was_emptied": {"neighbours_A": {"Mo": [2.73, 2.73, 2.73, 2.73, 2.73, 2.73, 2.73, 2.73, 3.15, 3.15, 3.15, 3.15, 3.15, 3.15]}, "next_atom_beyond_those_A": 4.46, "Voronoi_volume_A3": 15.6}, "nearest_atom_to_that_site_now_A": 2.64, "Ti_to_that_A": 2.64, "over_the_lowest_form_eV": {"r²SCAN": 0.14}}], "lowest_form_over_the_lowest_state_of_Ti_here_eV": {"r²SCAN": 3.07, "PBEsol": 2.99, "RPBE": 2.77}, "main_hops": [{"hop": 1, "between_forms": ["D", "D"], "atoms_that_move_A": [["Ti", 2.55]], "Ti_at_the_top": {"neighbours_A": {"Mo": [2.69, 2.69, 2.69, 2.69, 2.69, 2.69]}, "next_atom_beyond_those_A": 3.38, "Voronoi_volume_A3": 19.6, "Bader_charge_e": 1.18}, "top_over_its_two_ends_eV": {"r²SCAN": [1.12, 1.12]}, "top_over_the_lowest_form_eV": {"r²SCAN": 1.26}}, {"hop": 2, "between_forms": ["C", "D"], "atoms_that_move_A": [["Mo", 2.68]], "Mo_at_the_top": {"neighbours_A": {"Mo": [2.65, 2.65, 2.66, 2.69, 2.69, 2.7]}, "next_atom_beyond_those_A": 3.22, "Voronoi_volume_A3": 19.3, "Bader_charge_e": 0.09}, "top_over_its_two_ends_eV": {"r²SCAN": [1.44, 1.35]}, "top_over_the_lowest_form_eV": {"r²SCAN": 1.49}}], "lowest_route_in_any_direction": {"hops_in_a_repeat": 7, "repeat_A": 2.74, "highest_hop": 2, "migration_barrier_eV": {"r²SCAN": 1.49, "PBEsol": 1.4, "RPBE": 1.32}}}, {"defect": "Ti as an interstitial, or on a site beside an interstitial Mo atom", "not_calculated": "The learned potential put this defect's forms, and any routes that it found, over 1 eV above another's."}], "at_the_interface": [{"defect": "Ti on a site", "searched": {"PET-MAD": {"starts": 35, "forms": 19}, "r²SCAN": {"forms": 9}}, "forms": [{"form": "A", "Ti": {"height_A": -3.49, "neighbours_A": {"Mo": [2.72, 2.73, 2.73, 2.74, 2.74, 2.74, 2.74, 2.74, 3.12, 3.12, 3.13, 3.13, 3.13, 3.14]}, "next_atom_beyond_those_A": 4.45, "Voronoi_volume_A3": 15.7, "from_the_nearest_Mo_site_A": 0.0, "Bader_charge_e": 1.2}, "over_the_lowest_form_eV": {"r²SCAN": 0.0}}, {"form": "B", "Ti": {"height_A": -3.48, "neighbours_A": {"Mo": [2.72, 2.72, 2.74, 2.74, 2.74, 2.74, 2.75, 2.75, 3.12, 3.12, 3.14, 3.14, 3.14, 3.15]}, "next_atom_beyond_those_A": 4.44, "Voronoi_volume_A3": 15.7, "from_the_nearest_Mo_site_A": 0.01, "Bader_charge_e": 1.19}, "over_the_lowest_form_eV": {"r²SCAN": 0.01}}], "lowest_form_over_the_lowest_state_of_Ti_here_eV": {"r²SCAN": 0.0, "PBEsol": 0.0, "RPBE": 0.0}}, {"defect": "Ti in place of Mo, with one Mo vacancy", "searched": {"PET-MAD": {"starts": 292, "forms": 238, "paths": 927}, "r²SCAN": {"forms": 20, "paths": 18, "further_tops_looked_at": 58}}, "forms": [{"form": "A", "Ti": {"height_A": -1.24, "neighbours_A": {"Ta": [2.63, 3.28], "Mo": [2.69, 2.71, 2.73, 2.74, 2.82, 2.87, 3.03, 3.07, 3.14, 3.25]}, "next_atom_beyond_those_A": 3.48, "Voronoi_volume_A3": 16.9, "from_the_nearest_Mo_site_A": 0.18, "Bader_charge_e": 1.08}, "emptiest_Mo_site_before_it_was_emptied": {"height_A": 0.97, "neighbours_A": {"Mo": [2.65, 2.82, 3.18, 3.18], "Ta": [2.66, 2.67, 2.67, 2.76, 2.76, 2.91, 3.26]}, "next_atom_beyond_those_A": 3.45, "Voronoi_volume_A3": 16.6}, "nearest_atom_to_that_site_now_A": 1.64, "Ti_to_that_A": 3.26, "host_atoms_well_off_their_sites": 5, "over_the_lowest_form_eV": {"r²SCAN": 0.0}}, {"form": "B", "Ti": {"height_A": -3.49, "neighbours_A": {"Mo": [2.72, 2.73, 2.73, 2.74, 2.74, 2.75, 2.76, 2.77, 3.12, 3.12, 3.13, 3.14, 3.14, 3.15]}, "next_atom_beyond_those_A": 4.41, "Voronoi_volume_A3": 15.7, "from_the_nearest_Mo_site_A": 0.02, "Bader_charge_e": 1.19}, "emptiest_Mo_site_before_it_was_emptied": {"height_A": -3.48, "neighbours_A": {"Mo": [2.71, 2.71, 2.73, 2.73, 2.73, 2.73, 2.73, 2.73, 3.13, 3.13, 3.14, 3.15, 3.15, 3.15]}, "next_atom_beyond_those_A": 4.44, "Voronoi_volume_A3": 15.5}, "nearest_atom_to_that_site_now_A": 2.66, "Ti_to_that_A": 4.44, "over_the_lowest_form_eV": {"r²SCAN": 2.2}}, {"form": "C", "Ti": {"height_A": -3.49, "neighbours_A": {"Mo": [2.69, 2.72, 2.74, 2.74, 2.74, 2.76, 2.87, 3.06, 3.07, 3.11, 3.18, 3.18, 3.19]}, "next_atom_beyond_those_A": 4.31, "Voronoi_volume_A3": 17.5, "from_the_nearest_Mo_site_A": 0.1, "Bader_charge_e": 1.2}, "emptiest_Mo_site_before_it_was_emptied": {"height_A": -3.48, "neighbours_A": {"Mo": [2.7, 2.72, 2.72, 2.73, 2.73, 2.73, 2.73, 2.73, 3.14, 3.14, 3.15, 3.15, 3.15, 3.16]}, "next_atom_beyond_those_A": 4.42, "Voronoi_volume_A3": 15.6}, "nearest_atom_to_that_site_now_A": 2.63, "Ti_to_that_A": 2.63, "over_the_lowest_form_eV": {"r²SCAN": 2.36}}, {"form": "D", "Ti": {"height_A": -3.49, "neighbours_A": {"Mo": [2.71, 2.71, 2.72, 2.73, 2.75, 2.77, 2.86, 3.05, 3.07, 3.11, 3.17, 3.18, 3.18]}, "next_atom_beyond_those_A": 4.33, "Voronoi_volume_A3": 17.5, "from_the_nearest_Mo_site_A": 0.1, "Bader_charge_e": 1.19}, "emptiest_Mo_site_before_it_was_emptied": {"height_A": -3.48, "neighbours_A": {"Mo": [2.71, 2.71, 2.73, 2.73, 2.73, 2.73, 2.73, 2.73, 3.14, 3.15, 3.15, 3.15, 3.15, 3.15]}, "next_atom_beyond_those_A": 4.43, "Voronoi_volume_A3": 15.6}, "nearest_atom_to_that_site_now_A": 2.63, "Ti_to_that_A": 2.63, "over_the_lowest_form_eV": {"r²SCAN": 2.42}}, {"form": "E", "Ti": {"height_A": -3.5, "neighbours_A": {"Mo": [2.71, 2.73, 2.73, 2.73, 2.74, 2.77, 2.86, 3.06, 3.06, 3.12, 3.17, 3.18, 3.18]}, "next_atom_beyond_those_A": 4.33, "Voronoi_volume_A3": 17.5, "from_the_nearest_Mo_site_A": 0.12, "Bader_charge_e": 1.2}, "emptiest_Mo_site_before_it_was_emptied": {"height_A": -3.48, "neighbours_A": {"Mo": [2.71, 2.71, 2.73, 2.73, 2.73, 2.73, 2.73, 2.73, 3.14, 3.15, 3.15, 3.15, 3.15, 3.15]}, "next_atom_beyond_those_A": 4.43, "Voronoi_volume_A3": 15.6}, "nearest_atom_to_that_site_now_A": 2.61, "Ti_to_that_A": 2.61, "over_the_lowest_form_eV": {"r²SCAN": 2.43}}], "lowest_form_over_the_lowest_state_of_Ti_here_eV": {"r²SCAN": 1.22, "PBEsol": 1.14, "RPBE": 0.98}, "main_hops": [{"hop": 1, "between_forms": ["C", "D"], "atoms_that_move_A": [["Ti", 2.53]], "Ti_at_the_top": {"height_A": -3.5, "neighbours_A": {"Mo": [2.65, 2.65, 2.66, 2.67, 2.71, 2.72]}, "next_atom_beyond_those_A": 3.35, "Voronoi_volume_A3": 19.4, "Bader_charge_e": 1.17}, "top_over_its_two_ends_eV": {"r²SCAN": [1.11, 1.05]}, "top_over_the_lowest_form_eV": {"r²SCAN": 3.47}}, {"hop": 2, "between_forms": ["B", "one that isn't listed"], "atoms_that_move_A": [["Mo", 2.71]], "Mo_at_the_top": {"height_A": -3.51, "neighbours_A": {"Mo": [2.62, 2.64, 2.65, 2.66, 2.66, 2.71]}, "next_atom_beyond_those_A": 3.25, "Voronoi_volume_A3": 19.0, "Bader_charge_e": 0.1}, "top_over_the_lowest_form_eV": {"r²SCAN": 3.8}}, {"hop": 3, "between_forms": ["one that isn't listed", "one that isn't listed"], "atoms_that_move_A": [["Mo", 2.65]], "Mo_at_the_top": {"height_A": -2.57, "neighbours_A": {"Ti": [2.62], "Mo": [2.65, 2.66, 2.68, 2.69, 2.72]}, "next_atom_beyond_those_A": 3.22, "Voronoi_volume_A3": 19.3, "Bader_charge_e": -0.0}, "top_over_the_lowest_form_eV": {"r²SCAN": 3.8}}, {"hop": 4, "between_forms": ["one that isn't listed", "one that isn't listed"], "atoms_that_move_A": [["Mo", 2.66]], "Mo_at_the_top": {"height_A": -2.55, "neighbours_A": {"Ti": [2.63], "Mo": [2.66, 2.66, 2.67, 2.68, 2.72]}, "next_atom_beyond_those_A": 3.23, "Voronoi_volume_A3": 19.3, "Bader_charge_e": -0.01}, "top_over_the_lowest_form_eV": {"r²SCAN": 3.82}}, {"hop": 5, "between_forms": ["B", "E"], "atoms_that_move_A": [["Mo", 2.72]], "Mo_at_the_top": {"height_A": -3.48, "neighbours_A": {"Mo": [2.62, 2.64, 2.66, 2.66, 2.67, 2.7]}, "next_atom_beyond_those_A": 3.27, "Voronoi_volume_A3": 19.1, "Bader_charge_e": 0.09}, "top_over_its_two_ends_eV": {"r²SCAN": [1.66, 1.43]}, "top_over_the_lowest_form_eV": {"r²SCAN": 3.86}}], "lowest_route_along_[-111]": {"hops_in_a_repeat": 18, "repeat_A": {"[-111]": 5.46, "[1-12]": 7.72}, "highest_hop": 5, "migration_barrier_eV": {"r²SCAN": 3.86, "PBEsol": 3.8, "RPBE": 3.62}}, "lowest_route_along_[1-12]": {"hops_in_a_repeat": 18, "repeat_A": {"[-111]": 5.46, "[1-12]": 7.72}, "highest_hop": 5, "migration_barrier_eV": {"r²SCAN": 3.86, "PBEsol": 3.8, "RPBE": 3.62}}}, {"defect": "Ti as an interstitial, or on a site beside an interstitial Mo atom", "not_calculated": "The learned potential put this defect's forms, and any routes that it found, over 1 eV above another's."}], "result": {"in the perfect crystal": {"carried_in_r²SCAN_by": "Ti in place of Mo, with one Mo vacancy", "activation_energy_eV": {"r²SCAN": 4.56, "PBEsol": 4.38, "RPBE": 4.09}}, "along [-111]": {"carried_in_r²SCAN_by": "Ti in place of Mo, with one Mo vacancy", "activation_energy_eV": {"r²SCAN": 5.08, "PBEsol": 4.94, "RPBE": 4.59}}, "along [1-12]": {"carried_in_r²SCAN_by": "Ti in place of Mo, with one Mo vacancy", "activation_energy_eV": {"r²SCAN": 5.08, "PBEsol": 4.94, "RPBE": 4.59}}, "segregation_energy_eV_negative_if_bound": {"r²SCAN": 0.13, "PBEsol": 0.11, "RPBE": 0.12}, "easiest_top_over_the_lowest_state_in_the_perfect_crystal_eV": {"r²SCAN": 5.21, "PBEsol": 5.06, "RPBE": 4.71}, "easiest_direction_less_the_perfect_crystal_eV": {"r²SCAN": 0.52, "PBEsol": 0.56, "RPBE": 0.5}, "agreement": "The methods agree on the sign. In r²SCAN, PBEsol and RPBE the activation energy is higher along the interface. They span 0.06 eV, or 11% of the largest.", "with_the_segregation_energy_counted": {"about": "That difference plus the segregation energy is the change in the activation energy of the flux of Ti, while it's dilute and in equilibrium with the perfect crystal. A strongly bound one soon fills its sites, and then gains less.", "easiest_direction_less_the_perfect_crystal_eV": {"r²SCAN": 0.65, "PBEsol": 0.68, "RPBE": 0.62}, "agreement": "The methods agree on the sign. In r²SCAN, PBEsol and RPBE that flux has a higher activation energy along the interface. They span 0.06 eV, or 9% of the largest."}, "log10_rates": {"about": "The common logarithm of (kT/h) exp(−E/kT), per second, with that activation energy as E. The prefactor is assumed, and entropies and correlation are left out, so it may be off by a few powers of ten.", "at_100_C": {"easiest direction": {"r²SCAN": -55.7, "PBEsol": -53.8, "RPBE": -49.1, "spread": 6.6}, "perfect crystal": {"r²SCAN": -48.7, "PBEsol": -46.3, "RPBE": -42.3, "spread": 6.4}}, "at_400_C": {"easiest direction": {"r²SCAN": -24.9, "PBEsol": -23.8, "RPBE": -21.2, "spread": 3.7}, "perfect crystal": {"r²SCAN": -21.0, "PBEsol": -19.6, "RPBE": -17.5, "spread": 3.5}}}}, "structures": {"of": "Ti in place of Mo, with one Mo vacancy, at the interface, relaxed in r²SCAN", "cell_A": [[8.1857, 0.0, 0.0], [-2.7286, 7.7175, 0.0], [-0.6268, 1.2572, 22.9193]], "interface_at_z_A": 11.46, "symbols": "Ta Ta Ta Ta Ta Ta Ta Ta Mo Mo Mo Mo Mo Mo Mo Mo Mo Ta Ta Ta Ta Ta Ta Ta Ta Ta Ta Ta Ta Ta Ta Ta Ta Ta Ta Ta Ta Ta Ta Ta Ta Mo Mo Mo Mo Mo Mo Mo Mo Mo Mo Mo Mo Mo Mo Mo Mo Mo Mo Mo Mo Mo Mo Mo Mo Mo Mo Mo Mo Mo Mo Mo Mo Mo Mo Mo Mo Mo Mo Mo Mo Mo Mo Mo Mo Ti", "lowest_form_A": [[-2.02, 7.84, 19.58], [3.49, 6.99, 19.61], [0.82, 6.13, 19.58], [0.76, 3.13, 19.57], [6.14, 2.07, 19.58], [3.36, 1.29, 19.56], [-1.84, 4.96, 19.56], [3.58, 4.18, 19.58], [4.36, 8.44, 21.98], [6.14, 3.33, 22.01], [5.17, 5.88, 21.93], [-1.05, 8.41, 22.01], [0.69, 3.27, 22.15], [-0.28, 5.82, 22.01], [1.68, 8.35, 21.93], [3.44, 3.19, 22.01], [2.49, 5.8, 21.98], [4.62, 2.87, 12.64], [1.88, 2.08, 12.64], [7.42, 1.19, 12.66], [4.92, 5.92, 12.68], [2.11, 4.9, 12.66], [-0.8, 4.13, 12.68], [2.11, 7.71, 12.62], [-0.62, 6.99, 12.63], [6.14, 2.07, 14.96], [3.41, 1.13, 14.96], [-2.04, 7.9, 14.97], [-2.03, 5.0, 14.96], [3.41, 4.02, 14.97], [0.67, 3.07, 14.98], [3.46, 6.9, 14.96], [0.74, 5.98, 14.96], [7.53, 1.15, 17.26], [2.09, 7.92, 17.26], [-0.62, 6.96, 17.27], [-0.62, 4.06, 17.26], [4.82, 3.08, 17.26], [2.08, 2.13, 17.28], [4.85, 5.98, 17.26], [2.11, 5.03, 17.27], [4.08, 5.88, 1.3], [5.91, 0.74, 1.32], [4.98, 3.32, 1.32], [-1.39, 5.9, 1.32], [0.44, 0.74, 1.32], [-0.51, 3.34, 1.31], [1.36, 5.88, 1.32], [3.21, 0.71, 1.3], [2.26, 3.31, 1.32], [3.18, 4.61, 3.55], [2.28, 7.18, 3.54], [4.09, 2.04, 3.54], [5.91, 4.62, 3.54], [5.0, 7.19, 3.55], [6.82, 2.04, 3.54], [0.46, 4.61, 3.54], [-0.46, 7.18, 3.54], [1.37, 2.04, 3.54], [2.3, 3.35, 5.78], [1.38, 5.92, 5.78], [3.2, 0.77, 5.78], [5.02, 3.34, 5.78], [4.11, 5.92, 5.78], [5.93, 0.78, 5.78], [-0.43, 3.34, 5.79], [-1.34, 5.92, 5.78], [0.47, 0.77, 5.78], [1.42, 2.06, 8.01], [0.5, 4.64, 8.0], [-1.33, 5.91, 10.22], [4.13, 2.07, 7.98], [3.2, 4.65, 8.01], [2.29, 7.23, 8.02], [6.87, 2.06, 8.01], [5.95, 4.65, 8.03], [5.03, 7.22, 7.99], [0.55, 0.72, 10.28], [-0.25, 3.28, 10.27], [3.24, 0.84, 10.27], [2.42, 3.39, 10.23], [1.3, 5.99, 10.28], [5.93, 0.9, 10.24], [5.18, 3.47, 10.2], [-0.42, 7.22, 7.99], [3.99, 6.03, 10.22]], "top_of_the_easiest_route_A": [[-2.02, 7.84, 19.58], [3.49, 6.99, 19.61], [0.82, 6.13, 19.58], [0.76, 3.13, 19.57], [6.14, 2.07, 19.58], [3.36, 1.29, 19.56], [-1.84, 4.96, 19.56], [3.58, 4.18, 19.58], [4.36, 8.44, 21.98], [6.14, 3.33, 22.01], [5.17, 5.88, 21.93], [-1.05, 8.41, 22.01], [0.69, 3.27, 22.15], [-0.28, 5.82, 22.01], [1.68, 8.35, 21.93], [3.44, 3.19, 22.01], [2.49, 5.8, 21.98], [4.13, 2.14, 12.48], [1.43, 2.01, 12.54], [6.91, 1.98, 12.46], [5.01, 7.06, 12.45], [3.06, 4.73, 12.5], [0.3, 4.57, 12.48], [2.22, 7.29, 12.54], [-0.48, 7.15, 12.55], [6.07, 2.17, 15.02], [3.41, 1.09, 14.97], [-2.04, 8.05, 14.95], [-1.85, 5.18, 14.91], [3.58, 3.96, 15.04], [0.71, 3.17, 15.03], [3.57, 6.92, 15.0], [0.91, 5.99, 14.96], [7.55, 1.19, 17.28], [2.12, 7.92, 17.28], [-0.6, 6.98, 17.27], [-0.58, 4.09, 17.26], [4.86, 3.11, 17.27], [2.09, 2.15, 17.29], [4.89, 6.02, 17.26], [2.16, 5.05, 17.29], [4.06, 5.87, 1.3], [5.9, 0.72, 1.31], [4.96, 3.3, 1.32], [-1.41, 5.88, 1.32], [0.42, 0.72, 1.32], [-0.53, 3.33, 1.31], [1.34, 5.86, 1.32], [3.18, 0.7, 1.3], [2.24, 3.3, 1.31], [3.15, 4.59, 3.52], [2.25, 7.16, 3.53], [4.07, 2.01, 3.52], [5.87, 4.58, 3.55], [4.96, 7.15, 3.56], [6.79, 2.02, 3.55], [0.42, 4.59, 3.53], [-0.5, 7.16, 3.53], [1.32, 2.01, 3.52], [2.24, 3.27, 5.71], [1.34, 5.9, 5.72], [3.14, 0.72, 5.74], [4.97, 3.32, 5.75], [4.03, 5.86, 5.79], [5.87, 0.75, 5.77], [-0.46, 3.33, 5.8], [-1.39, 5.86, 5.78], [0.41, 0.72, 5.76], [1.3, 1.95, 7.96], [1.32, 5.92, 10.2], [-1.38, 5.86, 10.14], [1.91, 4.59, 7.98], [2.24, 7.23, 7.96], [6.8, 2.05, 7.98], [5.85, 4.59, 7.97], [4.95, 7.14, 7.98], [0.43, 0.7, 10.17], [-0.44, 3.34, 10.12], [5.82, 4.51, 12.38], [3.15, 0.73, 10.18], [2.24, 3.27, 10.22], [5.88, 0.76, 10.18], [4.96, 3.34, 10.19], [4.0, 5.88, 10.14], [-0.45, 7.13, 7.96], [4.01, 2.08, 7.97]]}, "notes_on_the_results": {"doubts": ["One added Mo atom has entered the first layer of Ta, so this interface isn't quite sharp, and further mixing wasn't tried."]}, "run_times": ["search for forms and paths on the learned potential PET-MAD, 21 runs (86 to 129 atoms): 1 to 3,904 s each on 8 vCPUs (AMD EPYC, AMD EPYC 9755, AMD EPYC 9845, Intel Xeon).", "search for forms and paths on the learned potential PET-MAD, 2 runs (86 to 88 atoms): 1,601 to 1,863 s each on 16 vCPUs (Intel Xeon 6975P-C).", "force constants on the learned potential PET-MAD, from which DFT's optimiser starts, 13 runs (86 to 87 atoms): 29 to 147 s each on 8 vCPUs (AMD EPYC 9755).", "r²SCAN relaxations of forms, paths and saddles in the DFT code, 20 runs (86 to 87 atoms): 12 to 184 s each on one H100.", "r²SCAN single point, with a search for lower electronic states, in the DFT code, 13 runs (86 to 87 atoms): 1,079 to 2,459 s each on 8 vCPUs (AMD EPYC 9755, AMD EPYC 9845, Intel Xeon).", "PBEsol stresses of the perfect crystal, for its lattice, in the DFT code (1 atoms): 5 s on 16 vCPUs (AMD EPYC).", "PBEsol single point, with a search for lower electronic states, in the DFT code, 6 runs (86 to 87 atoms): 512 to 1,024 s each on 8 vCPUs (AMD EPYC 9755).", "RPBE stresses of the perfect crystal, for its lattice, in the DFT code (1 atoms): 4 s on 16 vCPUs (AMD EPYC).", "RPBE single point, with a search for lower electronic states, in the DFT code, 6 runs (86 to 87 atoms): 527 to 721 s each on 8 vCPUs (AMD EPYC 9755).", "r²SCAN relaxations of forms, paths and saddles in the DFT code, 8 runs (127 to 128 atoms): 226 to 912 s each on 8 vCPUs (AMD EPYC).", "r²SCAN single point, with a search for lower electronic states, in the DFT code, 6 runs (127 to 128 atoms): 33 to 42 s each on one H200.", "PBEsol single point, with a search for lower electronic states, in the DFT code (128 atoms): 35 s on one H200.", "RPBE single point, with a search for lower electronic states, in the DFT code (128 atoms): 23 s on one H200.", "r²SCAN single point, with a search for lower electronic states, in the DFT code (127 atoms): 36 s on one H100.", "PBEsol single point, with a search for lower electronic states, in the DFT code, 4 runs (127 to 128 atoms): 105 to 200 s each on 16 vCPUs (AMD EPYC).", "RPBE single point, with a search for lower electronic states, in the DFT code, 4 runs (127 to 128 atoms): 136 to 144 s each on 16 vCPUs (AMD EPYC).", "r²SCAN single point, with a search for lower electronic states, in the DFT code (128 atoms): 265 s on 16 vCPUs (AMD EPYC)."]}